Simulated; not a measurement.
{"formula": "BeSe", "space_group": "P6_3mc", "property": "point defect", "of": {"defect": "F on Se's site"}, "method": {"name": "r²SCAN supercell at one k-point, searched from several starting structures in PBEsol, corrected for its size, and set against HSE06's band edges", "program": "VASP 6.6.1, with our DFT code for the band edges and the permittivity, and pydefect 0.10.1 for the correction"}, "notes": ["Charges from +1 to −1 were calculated, in a supercell of 56 atoms whose images lie 9.6 Å apart. There, at one mean-value k-point, away from Γ, VASP relaxed 13 defect structures with PBEsol, and then, with r²SCAN, the best at each charge that the defect held. A relaxation stops, often at its first step in the second functional, once it is predicted to gain under 4 meV more in the first or 8 meV in the second, and that gain is counted. One that runs out of steps may have up to 50 meV left. The size correction (after Kumagai and Oba) uses a static permittivity of 7.3 to 7.7 by axis.", "F₂ is taken as no richer than at 1000 K and 1 bar, and all else is at 0 K.", "The remaining notes are on the crystal's structure and ground state.", "The gap in r²SCAN is typically 20 to 30% too narrow, by our tests."], "caution": "Some of these results are doubtful; see the notes after them.", "structure": {"cell": {"a": 3.64, "c": 6.004}, "sites": [["Be", "2b", "1/3", "2/3", 0], ["Se", "2b", "1/3", "2/3", 0.3738]], "relaxed_in": "r²SCAN", "starting_structure": "a calculated one from the Alexandria database"}, "values": {"host_band_gap_eV": 4.12, "stable_charges": [1, 0, -1], "transition_levels": [{"charges": "+1/0", "above_valence_band_eV": 2.74, "below_conduction_band_eV": 1.38}, {"charges": "0/-1", "above_valence_band_eV": 2.82, "below_conduction_band_eV": 1.3}], "formation_energy_with_fermi_level_at_valence_band_top_eV": {"+1": 0.44, "0": 3.18, "-1": 6.0}, "formation_energy_with_fermi_level_in_mid_gap_eV": 2.5, "growth_for_these_energies": {"favours_the_defect": "most", "chemical_potentials_from_elements_at_0_K_eV": {"F": -5.25, "Se": -1.86}, "in_equilibrium_with": ["elemental Be", "solid BeF₂ from the Materials Project"]}, "unpaired_electrons": {"+1": 0, "0": 1, "-1": 0}, "capture_of_a_carrier": {"charge_before": 0, "captures": "hole", "zero_phonon_line_eV": 2.74, "relaxation_energy_eV": 0.71, "mean_phonon_energy_meV": 47, "huang_rhys_factor": 15.3, "classical_barrier_to_nonradiative_capture_eV": 1.45, "emission_peak_if_radiative_eV": 2.03, "emission_width_at_300_K_eV": 0.51}}, "ground_state": {"method": "r²SCAN", "program": "our DFT code", "energy_above_hull_meV_per_atom": 7, "magnetic_order": "none"}, "notes_on_the_results": {"notes": ["Aligned by the mean electrostatic potential, HSE06's valence-band top lies 0.32 eV below r²SCAN's, and its conduction-band bottom 0.09 eV above r²SCAN's, whose gap is 3.71 eV with the supercell's settings. Unless it is said below, a deep level stays put while those edges move, so its depth changes by that edge's shift.", "At a charge of +1, it has 2 Be at 1.64 Å, where Se had 4 Be at 2.24 Å (of which 2 Be are now 3.23 to 3.32 Å away), and lies 0.8 Å off the site. At a charge of 0, with one unpaired electron and 61% of the atoms' spin on two Be, it has 2 Be at 1.62 Å, where Se had 4 Be at 2.24 Å (of which 2 Be are now 3.00 Å away), and lies 0.9 Å off the site. At a charge of −1, it has 2 Be at 1.58 Å, where Se had 4 Be at 2.24 Å (of which 2 Be are now 2.86 to 2.93 Å away), and lies 1.2 Å off the site, and one Be atom has moved 0.9 Å off its site.", "At a charge of 0 the defect can capture a hole from the valence-band top, which frees 2.74 eV. The atoms then move, by 2.2 amu^½ Å in mass-weighted distance, and give 0.71 eV to phonons, so the emission peaks at 2.03 eV. Of that relaxation, 0.11 eV is the correction for the cell's size, mostly for the ions' polarisation beyond it. The motion and its forces are only those within the cell. By the forces that set off that motion, the phonons' mean energy is 47 meV, and so the Huang–Rhys factor is 15. That makes the band 0.43 eV wide at half its height in the cold, and 0.51 eV at 300 K. The two states' parabolas cross 1.5 eV up, which is the classical barrier to capture without light. Any error in HSE06's gap passes into these energies. Stiff modes rule the phonons' mean energy, so the Huang–Rhys factor is a lower bound. In our tests in GaN, this method's emission peaks were 0.15 to 0.9 eV too low.", "The charge 0 is stable by only 0.04 eV, which is within this method's error, so it may not be stable at all. Only the nearest neighbours are listed, so longer bonds may be left out. HSE06 often makes so wide a gap too narrow, by a few tenths of an eV or, in the widest, by over 2 eV, so levels may lie further from one edge or both than is given, and one just inside the true gap may be missed. The edges' error also passes into the formation energies of charged states, and of those with a shallow or localised carrier.", "The remaining notes are on the crystal's structure and ground state.", "The crystal lies 7 meV per atom above another structure of this formula, one from the Materials Project in space group F-43m."], "on_the_method": {"known_error": "Twenty donors' levels were 0.15 eV from measured ones on average, but the seven deeper than 0.1 eV were 0.4 off and the worst 1.4; formation energies were 0.5 eV off for Schottky and Frenkel pairs, nearly all in halides, and a like calculation of neutral oxygen vacancies was 0.8 eV off."}}, "run_times": {"this_property": ["Our DFT code, r²SCAN single point (4 atoms, 196 k-points): 4 s on 4 vCPUs (Intel Xeon).", "Our DFT code, HSE06 single point with band energies (4 atoms, 75 k-points, bands at 4 k-points): 7 s on 16 vCPUs (AMD EPYC).", "Our DFT code, r²SCAN single point with band energies (4 atoms, 320 k-points, bands at 4 k-points): 4 s on 4 vCPUs (Intel Xeon).", "Our DFT code, r²SCAN DFPT Γ-point phonons, permittivity and Born charges with their ground state (4 atoms, 196 k-points, further k-points of its own for the field's response): 19 s on 4 vCPUs (AMD EPYC).", "pydefect, finite-size charge corrections, 13 runs: 2 s each on 4 vCPUs (Intel Xeon), summing to 26 s.", "Its runs, timed or not, include those on the perfect crystal, and any on an element, but not those behind its hull of competing phases."]}}